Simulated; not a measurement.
{"material": "amorphous Zr₆₇Ti₃₃ oxide", "nominal_atomic_percent": {"O": 66.67, "Ti": 11.0, "Zr": 22.33}, "how_its_cells_were_made": "The learned potential PET-MAD-S 1.6 cooled 6 melts of about 100 atoms (starting temperature 3500 to 4000 K) at 77 to 87 K/ps, with its pressure corrected to DFT's, to 45% of their starting temperature, and then to 300 K in a few ps. VASP, in r²SCAN+rVV10 without spin, then relaxed each glass's atoms and volume at 0 K. Springs kept the hot anions from pairing. So fast a quench leaves more disorder than a real glass has, and the composition may really crystallise or unmix.", "cell": "Number 4 of 6. One cell's values scatter about the glass's.", "atoms_in_the_cell": {"O": 66, "Ti": 11, "Zr": 22}, "structure": {"method": "A learned potential's quench, last relaxed in r²SCAN+rVV10 by our DFT code.", "cubic_cell_side_angstrom": 10.609, "positions_angstrom": {"O": [[7.42, 10.01, 4.97], [6.07, 3.21, 6.33], [2.61, 6.13, 5.47], [6.56, 9.8, 2.39], [10.02, 10.02, 4.44], [0.51, 2.52, 6.67], [1.29, 5.69, 8.07], [0.55, 6.86, 1.22], [10.07, 4.51, 2.73], [2.09, 4.22, 3.56], [8.81, 3.02, 0.55], [3.2, 3.31, 5.82], [1.88, 10.47, 2.13], [6.07, 2.85, 1.07], [6.2, 10.29, 9.66], [1.65, 0.89, 4.52], [0.19, 7.9, 8.93], [5.23, 5.99, 5.24], [6.08, 7.65, 0.44], [8.28, 7.58, 4.44], [10.03, 2.04, 4.13], [4.37, 0.92, 4.84], [5.27, 7.65, 8.27], [3.26, 4.62, 0.88], [10.15, 1.61, 8.98], [0.24, 1.96, 1.7], [5.64, 0.91, 7.33], [7.25, 5.28, 0.45], [7.65, 5.06, 3.11], [2.66, 6.88, 9.95], [3.68, 8.74, 1.3], [0.89, 4.08, 10.57], [3.17, 1.03, 7.43], [8.25, 4.62, 5.58], [7.98, 6.84, 7.46], [9.59, 4.58, 8.12], [4.52, 9.16, 6.36], [2.24, 3.22, 8.26], [7.14, 2.42, 3.97], [10.22, 7.6, 6.49], [0.37, 7.16, 3.79], [1.73, 1.31, 10.07], [4.73, 3.73, 3.67], [3.45, 9.58, 9.25], [0.19, 5.39, 5.55], [8.27, 1.67, 6.49], [2.33, 8.13, 7.08], [8.82, 6.76, 9.75], [10.32, 9.29, 2.1], [6.9, 4.54, 8.69], [7.0, 9.37, 7.61], [5.3, 6.21, 2.53], [8.83, 0.66, 2.42], [2.15, 8.72, 4.48], [2.7, 6.55, 2.44], [9.29, 10.07, 7.2], [3.88, 5.13, 7.59], [7.5, 2.2, 9.03], [4.28, 0.73, 0.57], [8.4, 7.63, 1.8], [4.36, 3.06, 9.51], [3.08, 2.29, 2.01], [8.85, 9.83, 10.2], [1.08, 10.59, 7.01], [1.32, 9.14, 0.03], [4.89, 5.66, 9.92]], "Ti": [[1.39, 1.51, 8.1], [9.82, 6.41, 8.15], [7.17, 3.45, 10.34], [4.28, 2.68, 0.73], [2.56, 10.54, 0.34], [5.22, 9.73, 8.07], [10.61, 2.48, 10.57], [7.07, 6.36, 1.84], [0.19, 0.49, 2.93], [1.13, 7.34, 5.48], [2.02, 8.26, 9.0]], "Zr": [[2.9, 4.86, 9.38], [6.43, 4.33, 4.62], [8.8, 2.67, 2.71], [9.89, 8.23, 0.18], [3.71, 5.45, 3.83], [10.12, 0.87, 5.86], [4.18, 6.97, 6.72], [8.33, 8.54, 6.3], [6.73, 6.49, 9.24], [9.39, 5.82, 4.2], [2.8, 10.22, 5.82], [8.12, 0.22, 8.71], [5.5, 9.68, 0.83], [6.42, 1.06, 5.39], [4.35, 2.69, 7.47], [1.21, 5.01, 1.8], [3.05, 2.31, 3.96], [8.1, 3.54, 7.34], [1.56, 4.35, 6.57], [4.19, 6.72, 0.84], [1.6, 8.35, 2.41], [8.38, 9.33, 3.13]]}}, "density": {"method": "The volume that VASP's r²SCAN+rVV10 gave after the learned potential's quench.", "known_error": "It was 4% from the measured density (root mean square) in 45 oxide glasses and dense films.", "g_per_cm3": 4.99}, "thermal_conductivity": {"method": "Calculated by the harmonic theory of Allen and Feldman, in r²SCAN+rVV10 without spin, by our plane-wave PAW DFT code. That relaxed the cell's atoms again at its volume, to 0.003 eV/Å, and found its force constants by perturbation theory, at 500 eV and Γ. They were interpolated to 4×4×4 wavevectors, with the long-ranged forces of the Born charges. A mode's diffusivity sums its couplings to the others by the heat flux, and we gave that sum's delta function a Gaussian's standard deviation of 1.2 meV, which is four spacings of the lower half of the modes. The modes have Bose–Einstein statistics, and the structure is frozen at every temperature. Anharmonicity, the long free paths of sound waves, any electrons' heat and a film's interfaces are left out.", "known_error": "It usually reads low, and it failed its check on films. For about 55 bulk oxide glasses at room temperature, it gave a median 0.8 of the measured value, and 0.65 to 1.1 for eight in ten. About a quarter of those were measured as diffusivities, which we multiplied by our own heat capacities. For 19 oxide and nitride films the median was 0.8 too, but that range was 0.5 to 1.6, and it predicted the changes between one laboratory's films no better than assuming none. In–Zn and In–Ga–Zn oxides read 0.45 to 0.75, and no oxide of Hf or Zr could be checked. Other temperatures are nearly unchecked, and the cold values can be much lower still, as Si₃N₄'s was at 100 K.", "at_300_k_w_per_m_k": 1.08, "along_x_y_and_z_at_300_k_w_per_m_k": [1.13, 1.02, 1.08], "by_temperature_w_per_m_k": {"100 K": 0.49, "150 K": 0.716, "200 K": 0.88, "250 K": 0.995, "300 K": 1.08, "400 K": 1.18, "500 K": 1.23, "600 K": 1.27}}, "dielectric_response": {"method": "Perturbation theory in r²SCAN+rVV10 by our DFT code, on a shifted 2×2×2 mesh, with the ions' part from the harmonic modes at Γ. One soft mode can dominate that part in a cell.", "known_error": "These weren't themselves checked against measurements. In 356 oxide cells both constants were a median 2% above those of a method in VASP, whose static constant erred by about 25% against measured oxides. That one was 1.6 to 1.8 times too high for five of nine films with much La or Zr, and only 0.4 to 0.6 of the four highest measured constants, those of Nb₂O₅, SrTa₂O₆, LaLuO₃ and a bismuth borate.", "electronic_dielectric_constant": 5.03, "static_dielectric_constant": 28.6, "mean_born_charges_e": {"O": -2.62, "Ti": 5.07, "Zr": 5.31}}, "run_times": ["r²SCAN+rVV10 relaxation, perturbation theory with a field and Allen–Feldman sums in our DFT code (99 atoms): 545 s on 16 vCPUs (AMD EPYC)."]}